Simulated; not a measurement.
{"formula": "Sc6Pd5Pt", "space_group": "Immm", "property": "relaxed structure and formation energy", "method": {"name": "r²SCAN", "program": "dft", "known_error": "On alloys and other crystals with few anions or none in our tests, it missed measured formation enthalpies by 0.05 eV per atom and volumes by 1.5% on average. Its competing phases and elements may have used any of our builds. Put on one zero, their energies agreed within 0.13 meV per atom in nine of ten, but about one magnetic run in fifty ended in another state."}, "notes": ["A learned potential took the relaxation's first steps, and DFT finished it. No distortion of lower symmetry was looked for, except any that an order of spins or orbitals brings, so the crystal may be unstable against one.", "The values with spin–orbit coupling rest on a further run, with no atom moved. All the others leave it out.", "The hull is built from a list of measured and predicted phases of these elements, in the same method. Most of those were relaxed by a learned potential and then loosely by DFT, which in a few left the potential's cell as it was.", "In our tests the cohesive energies of 22 transition metals missed by 0.4 eV per atom on average, and a compound carries its elements' errors in proportion.", "The states at the Fermi level are averaged over about 0.1 eV.", "A label such as Sc1 counts that element's sites, in the structure's order.", "The formation energy is relative to hcp Sc (ferromagnetic in r²SCAN, unlike the real metal; the moments lower that metal by about 40 meV per Sc atom), fcc Pd (ferromagnetic in r²SCAN, unlike the real metal; the moments lower that metal by about 10 meV per Pd atom) and fcc Pt.", "Our list of phases has no other structure of this formula, so none was compared."], "structure": {"cell": {"a": 4.653, "b": 6.587, "c": 13.963}, "sites": [["Sc", "4g", 0, 0.2523, 0], ["Sc", "8l", 0, 0.2489, 0.3344], ["Pd", "2b", 0, 0.5, 0.5], ["Pd", "4i", 0, 0, 0.1665], ["Pd", "4j", 0.5, 0, 0.3315], ["Pt", "2c", 0.5, 0.5, 0]], "relaxed_in": "r²SCAN", "before_relaxation": {"source": "a calculated one from the Alexandria database", "space_group": "Immm", "cell": {"a": 4.727, "b": 6.49, "c": 14.158}, "sites": [["Sc", "4g", 0, 0.2522, 0], ["Sc", "8l", 0, 0.249, 0.3342], ["Pd", "2b", 0, 0.5, 0.5], ["Pd", "4i", 0, 0, 0.1664], ["Pd", "4j", 0.5, 0, 0.3316], ["Pt", "2c", 0.5, 0.5, 0]]}}, "values": {"formation_energy_eV_per_atom": -0.984, "energy_above_hull_meV_per_atom": 0, "cohesive_energy_eV_per_atom": 5.18, "band_gap_eV": 0.0, "states_at_fermi_level_per_eV_per_atom": 0.58, "unenhanced_sommerfeld_coefficient_mJ_per_K2_per_mol_of_atoms": 1.36, "density_g_per_cm3": 7.74, "volume_Å3_per_atom": 17.83, "magnetic_order": "none", "formation_energy_with_spin_orbit_eV_per_atom": -0.98, "band_gap_with_spin_orbit_eV": 0.0, "states_at_fermi_level_with_spin_orbit_per_eV_per_atom": 0.58, "dimensions_of_bonding": 3, "is_polar": false, "nearest_neighbours_Å": {"Sc–Pt": 2.83, "Sc–Pd": 2.84}, "neighbours": {"Sc1": "2 Pt at 2.84 Å, 6 Pd at 2.86 Å and 6 Sc (1 at 3.26, 4 at 3.28 and 1 at 3.32 Å)", "Sc2": "1 Pt at 2.83 Å, 7 Pd (1 at 2.84, 5 at 2.85 and 1 at 2.86 Å) and 6 Sc (3 at 3.28 and 3 at 3.31 Å)", "Pd1": "8 Sc (4 at 2.84 and 4 at 2.86 Å), 4 Pd at 3.29 Å and 2 Pt at 3.29 Å", "Pd2": "8 Sc (4 at 2.85 and 4 at 2.86 Å) and 6 Pd (2 at 3.27 and 4 at 3.29 Å)", "Pd3": "8 Sc (6 at 2.85 and 2 at 2.86 Å), 4 Pd (2 at 3.27 and 2 at 3.29 Å) and 2 Pt at 3.31 Å", "Pt": "8 Sc (4 at 2.83 and 4 at 2.84 Å) and 6 Pd (2 at 3.29 and 4 at 3.31 Å)"}, "lowest_mixture_of_other_formulas": [{"formula": "Sc4Pd3Pt", "space_group": "R-3m", "share_of_atoms": 0.667, "formation_energy_eV_per_atom": -1.022, "structure_is_from": "Alexandria"}, {"formula": "ScPd", "space_group": "Pm-3m", "share_of_atoms": 0.333, "formation_energy_eV_per_atom": -0.908, "structure_is_from": "the Materials Project"}], "energy_above_that_mixture_meV_per_atom": 0}, "notes_on_the_results": {"notes": ["The relaxed crystal is itself among the listed phases, one from Alexandria.", "No lower state came from starting with parallel or opposed spins."]}, "run_times": {"relaxation_and_ground_state": ["The learned potential PET-MAD, first guess at the structure, which DFT may not use (12 atoms): 9 s on 4 vCPUs (AMD EPYC).", "r²SCAN single point, 8 runs (12 atoms): from 11 s (144 k-points, light settings) to 33 s (144 k-points, spin-polarised, light settings) on 4 vCPUs (AMD EPYC), summing to 2.9 min.", "r²SCAN single point, 3 runs: from 11 s (12 atoms, 432 k-points) to 21 s (24 atoms, 72 k-points, spin-polarised, light settings) on 16 vCPUs (AMD EPYC), summing to 51 s.", "r²SCAN relaxation, 2 runs (12 atoms): 14 s (200 k-points, 5 steps) and 20 s (432 k-points, 4 steps) on 16 vCPUs (AMD EPYC).", "r²SCAN single point with band energies (12 atoms, 192 k-points, bands at 175 k-points): 18 s on 16 vCPUs (AMD EPYC).", "r²SCAN single point with density of states (12 atoms, 135 k-points, 1,080-point k-mesh for the density of states): 15 s on 16 vCPUs (AMD EPYC).", "r²SCAN+SOC single point with density of states (12 atoms, 135 k-points, 1,080-point k-mesh for the density of states): 54 s on 16 vCPUs (AMD EPYC).", "Together these used 58 vCPU-minutes."]}}